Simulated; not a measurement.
{"formula": "HfN", "space_group": "Fm-3m", "property": "relaxed structure and ground state", "method": {"name": "r²SCAN-L", "program": "VASP 6.6.1", "in_general": "The crystal is relaxed with density functional theory in VASP, a plane-wave PAW code, using r²SCAN-L, a meta-GGA functional that takes the density's Laplacian in place of the orbitals' kinetic energy, with spin. DFT starts from a learned potential's guess (PET-MAD or PET-OMat) where that lies near the starting structure, and from the starting structure too where the guess goes far. A few collinear magnetic orders are tried wherever a moment survives, and the relaxation keeps the starting symmetry unless such an order lowers it. All this is at 0 K, for perfectly ordered crystals, without zero-point energy, spin–orbit coupling, a Hubbard U or long-range dispersion forces. VASP gives the energies, forces and stresses, and our own optimiser moves the atoms and the cell, with the stress corrected for the finite cutoff. With moments it converges badly in VASP at these settings. In our tests on 16 small magnets a tenth of its runs failed, and only four crystals had a result after four or more hours on 16 CPUs. Four elements that it doesn't take here converged in it to energies that seem too low by over 0.1 eV per atom, and a compound could do the same.", "caveats": ["In our tests this functional took one or more elements, which it isn't run on, to energies that seem too low by over 0.1 eV per atom. A compound could do the same."]}, "values": {"volume_Å3_per_atom": 11.68, "density_g_per_cm3": 13.68, "formation_energy_eV_per_atom": -1.759, "band_gap_eV": 0.0, "magnetic_order": "none"}, "structure": {"cell": {"a": 4.538}, "sites": [["Hf", "4a", 0, 0, 0], ["N", "4b", 0.5, 0.5, 0.5]], "relaxed_in": "r²SCAN-L", "starting_structure": "a measured one from the Crystallography Open Database", "before_relaxation": {"space_group": "Fm-3m", "cell": {"a": 4.518}, "sites": [["Hf", "4a", 0, 0, 0], ["N", "4b", 0.5, 0.5, 0.5]]}}, "measured": ["Measured at an unlisted temperature: a = 4.518 Å (Rudy, Metallurgical Transactions 1, 1249, 1970; COD 1539063). The relaxed volume is 1.3% larger."], "notes_on_the_results": {"notes": ["Relaxed HfN: space group Fm-3m, 2 atoms in the primitive cell, 11.68 Å³ per atom, 13.68 g/cm³", "Neighbours: Hf has 6 N at 2.27 Å and 12 Hf at 3.21 Å [HfN₆ octahedron]. N has 6 Hf at 2.27 Å.", "Formation energy: −1.759 eV per atom, from hcp Hf (space group P6_3/mmc) and N₂ molecules.", "Magnetism: no moments. No lower state came from starting with parallel spins.", "Band gap (r²SCAN-L): none, so it is a metal. The density of states at the Fermi level, averaged over about 0.1 eV, is 0.31 per eV per atom."]}, "run_times": {"this_calculation": ["VASP, r²SCAN-L single point, 3 runs (2 atoms, light settings): from 25 s (6×6×6 k-mesh, spin-polarised) to 39 s (12×12×12 k-mesh, spin-polarised) on 4 vCPUs (AMD EPYC), summing to 98 s.", "The learned potential PET-OMat, finite-difference Hessian to precondition DFT's relaxation, 2 runs (2 atoms): 7 to 8 s each on 4 vCPUs (AMD EPYC).", "VASP, r²SCAN-L relaxation, 2 runs (2 atoms, 3 steps): 1.9 min (2,000 k-points) and 2.1 min (17×17×17 k-mesh) on 4 vCPUs (AMD EPYC).", "VASP, r²SCAN-L single point with band energies (2 atoms, 12×12×12 k-mesh, bands at 145 k-points): 63 s on 4 vCPUs (AMD EPYC).", "Together these used 28 vCPU-minutes."]}}